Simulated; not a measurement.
{"title": "Later ligand exchange, on amorphous Ta₂O₅ with 4.7 OH per nm²: first Ta(NMe₂)₅ binds at O–H and loses NMe₂ as HNMe₂; and in this step the grafted group loses NMe₂ as HNMe₂ to another O–H", "sort": "later ligand exchange", "process": "Steps of this sort occur in a precursor's half-cycle of atomic layer deposition. These molecules and this surface are one of many combinations that were calculated for comparison, and need not be a working process.", "equation": "O–H* + O–Ta(NMe₂)₄* → (O)₂Ta(NMe₂)₃* + HNMe₂", "notation": "A star marks what is bound to the surface. The atoms before a grafted atom count the surface's hydrogens that its ligands have taken, and it may be bonded to more. NMe₂ is dimethylamido.", "surface": "amorphous Ta₂O₅ with 4.7 OH per nm², carrying the product of O–H* + Ta(NMe₂)₅ → O–Ta(NMe₂)₄* + HNMe₂. Its Ta atom is bonded to one O and one OH of the face's own", "molecules": ["Ta(NMe₂)₅, pentakis(dimethylamido)tantalum (PDMAT)", "HNMe₂, dimethylamine"], "series": [{"series": "on several surfaces: first Ta(NMe₂)₅ binds at X–H and loses NMe₂ as HNMe₂; and in this step the grafted group loses NMe₂ as HNMe₂ to another X–H", "what_changes": "the surface", "here": "amorphous Ta₂O₅ with 4.7 OH per nm²"}, {"series": "on amorphous Ta₂O₅ with 4.7 OH per nm²: first TaL₅ binds at O–H and loses L as HL; and in this step the grafted group loses L as HL to another O–H", "what_changes": "the ligand L", "here": "NMe₂"}, {"series": "on amorphous Ta₂O₅ with 4.7 OH per nm²: Ta(NMe₂)₅ loses one NMe₂ after another, the first as it arrives from the gas", "what_changes": "the number of ligands already lost", "here": 1}], "method": {"slab": "The slab was cut from a glass that the learned potential PET-MAD-S 1.6 quenched from the melt, and that r²SCAN+rVV10 relaxed to zero stress. Its lower part is held, and carries three split water molecules. That potential placed the water, and annealed the slab, and r²SCAN+rVV10 then chose among several forms. This is one patch of 1.3 nm² of one glass, whose sites differ from each other and from other patches'. For this record DFT relaxed all but the 49 held atoms of the slab's 138 (Ta₂₅C₈H₃₅N₄O₆₆), in a periodic cell of 11.13 by 11.42 Å at 92° (1.27 nm²) that is 27.5 Å high.", "dft": "Plane-wave PAW DFT in our DFT code, with a cutoff of 540 eV (around which the plane waves fade out), the Γ point alone, Gaussian smearing of 0.01 eV and a dipole correction. Each gas is one molecule in a box, at the same cutoff. Structures were converged on r²SCAN+rVV10's own forces, to 0.03 eV/Å unless a doubt says otherwise, by our optimiser, in which a learned potential only chooses the next point. Each energy is then a single point with a search for lower electronic states, magnetic ones included. The values in HSE06-D3(BJ), rev-vdW-DF2, RPBE and ωB97M-V are such single points on r²SCAN+rVV10's structures, and not those methods' own minima or saddles. RPBE has no dispersion term, so can put a state that dispersion binds, as it does a large adsorbed molecule, far too high.", "search": "Paths were searched with the potential PET-MAD (PET-MAD-S 1.6, learned from r²SCAN without spin), with D3(BJ) added. From 15 choices of reacting atoms it relaxed 206 poses with the bonds half made, tried to climb from 32 of them to saddles, and drove the bonds from 20 other starts, and found 27 paths, repeats included. The choices were of these sorts: at an OH bonded to two Ta, with that group's own hydrogen; at an OH bonded to two Ta, with the proton of a neighbour, an OH bonded to two Ta; at an O atom bonded to two Ta, with the proton of a neighbour, an OH bonded to two Ta. A second learned potential made 174 further searches for saddles. 4 of the lowest paths were then tried in DFT. The record gives one that runs downhill from the gas if there is one, and otherwise the lowest, preferring those without side reactions. Each saddle has a negative curvature in DFT, and was followed down on both sides. A lower path, or another reaction altogether, may exist.", "zero_point_terms": "They are harmonic, from the vibrations of 20 atoms at and around the reacting bonds, with all the others held. Each is for r²SCAN+rVV10's own states, and needn't suit a method whose value is between others.", "warnings": "The optimiser's points go through the program's interface for dynamics, which can warn of a trajectory's energy whenever the search jumps to an unrelated structure. A real change of electronic state at a given structure shows against its single point, and is then listed as a doubt."}, "known_errors": ["This sort of step missed our check against measurements. Against 4 measured apparent activation energies, of silanes with silica's OH and of water with Al–CH₃, with zero-point terms added, r²SCAN+rVV10 was off by 0.27 eV on average (31% of their mean size), and too low in 2. On the same structures the error was 0.26 eV (30%) in HSE06-D3(BJ), 0.28 eV (33%) in rev-vdW-DF2, 0.48 eV (56%) in RPBE. Of 5 differences over 0.3 eV between those cases, r²SCAN+rVV10 had the right sign in 3, and was off by 0.45 eV (55%) on average. One reference was measured in supercritical CO₂, and one is our slope through two measured rates. No barrier of a metal precursor, or on a nitride, was checked. As a rough test of energies, one molecule's ligand exchanges in r²SCAN+rVV10 released this share of a whole cycle's measured heat, which includes the film's condensation: 72% for Al₂O₃.", "In 97 random steps of this kind, searched with one potential, a second search with twice the tries found a path more than 0.1 eV lower, or one with no barrier, in 16, where barriers averaged 0.9 eV. Three slower ones hadn't ended, and neither search can find a mechanism that wasn't among its routes.", "On our structures, mostly of non-metals, VASP's single points repeated 133 of r²SCAN+rVV10's barriers to 0.008 eV on average (1% of their mean size), and 159 reaction energies to 0.012 eV (1%). A finer k-mesh moved such values by under 0.01 eV on average (under 1%), and by 0.17 eV at most.", "Energies are electronic ones, extrapolated to no smearing, with no zero-point, thermal or entropy terms and no spin–orbit coupling. They hold for this slab and coverage, and the slab's size wasn't varied for this case."], "reacting_bonds": {"site_and_mechanism": "at an OH bonded to two Ta, with the proton of a neighbour, an OH bonded to two Ta", "bonds_to_form": ["H101–N104"], "bonds_to_break": ["O84–H101"], "pairs_that_the_search_drew_together": ["H95–O84"], "bonds_free_to_break_or_stay": ["Ta102–N104", "O94–H95"]}, "outcome": "One saddle was found on the path. The path's largest rise is from the path's end to the products apart.", "values": [{"quantity": "barrier", "definition": "The energy of the saddle less that of the path's start.", "eV": {"r²SCAN+rVV10": 0.0, "HSE06-D3(BJ)": 0.01, "rev-vdW-DF2": 0.0, "RPBE": 0.01, "ωB97M-V": 0.02}, "agreement": "The slab's 4 methods with dispersion span 0.02 eV.", "zero_point_term_to_add_eV": {"r²SCAN+rVV10": -0.02}}, {"quantity": "reverse barrier", "definition": "The energy of the saddle less that of the path's end.", "eV": {"r²SCAN+rVV10": 0.89, "HSE06-D3(BJ)": 0.91, "rev-vdW-DF2": 0.86, "RPBE": 0.92, "ωB97M-V": 1.0}, "agreement": "The slab's 4 methods with dispersion span 0.14 eV, or 16% of r²SCAN+rVV10's value.", "zero_point_term_to_add_eV": {"r²SCAN+rVV10": -0.12}}, {"quantity": "largest rise", "definition": "Each method's own largest rise from one state to a later one, between the reactants and the products, among the states that it calculated. In r²SCAN+rVV10 it's from the path's end to the products apart.", "eV": {"r²SCAN+rVV10": 1.13, "HSE06-D3(BJ)": 1.01, "rev-vdW-DF2": 0.93, "RPBE": 0.01, "ωB97M-V": 1.22}, "agreement": "The slab's 4 methods with dispersion span 0.29 eV, or 26% of r²SCAN+rVV10's value.", "zero_point_term_to_add_eV": {"r²SCAN+rVV10": -0.12}}, {"quantity": "reaction energy", "definition": "The energy of the products apart less that of the surface before the step. It's negative where the step releases energy. The surface after was relaxed from this path's end, and may not be in its lowest form.", "eV": {"r²SCAN+rVV10": 0.2, "HSE06-D3(BJ)": 0.09, "rev-vdW-DF2": 0.03, "RPBE": -1.35, "ωB97M-V": 0.21}, "agreement": "The slab's 4 methods with dispersion agree on the sign, and span 0.18 eV, or 90% of r²SCAN+rVV10's value. RPBE, without dispersion, has the opposite sign to r²SCAN+rVV10.", "zero_point_term_to_add_eV": {"r²SCAN+rVV10": -0.02}}, {"quantity": "reaction energy to the lowest product found", "definition": "The same equation's energy, to the lowest product of a separate search over sites and conformers, which a learned potential proposed and DFT relaxed. No path to that product was calculated. This case's series take this value. Its route or site, before it relaxed: at an OH bonded to two Ta, with the proton of a neighbour, an OH bonded to two Ta. In it O84 is bonded to Ta77 and Ta83; Ta102 is bonded to O79, N104, N122, N131 and O94.", "eV": {"r²SCAN+rVV10": -0.07, "HSE06-D3(BJ)": -0.16, "rev-vdW-DF2": -0.24, "RPBE": -1.56, "ωB97M-V": -0.08}, "agreement": "The slab's 4 methods with dispersion agree on the sign, and span 0.17 eV. RPBE, without dispersion, has the same sign as r²SCAN+rVV10."}, {"quantity": "reaction energy before anything leaves", "definition": "The energy of the path's end less that of the surface before the step.", "eV": {"r²SCAN+rVV10": -0.93, "HSE06-D3(BJ)": -0.92, "rev-vdW-DF2": -0.9, "RPBE": -0.93, "ωB97M-V": -1.01}, "agreement": "The slab's 4 methods with dispersion agree on the sign, and span 0.11 eV, or 12% of r²SCAN+rVV10's value. RPBE, without dispersion, has the same sign as r²SCAN+rVV10.", "zero_point_term_to_add_eV": {"r²SCAN+rVV10": 0.09}}, {"quantity": "desorption energy of what leaves", "definition": "The energy of the products apart less that of the path's end. It includes the surface's relaxation afterwards, and no barrier to it was searched for.", "eV": {"r²SCAN+rVV10": 1.13, "HSE06-D3(BJ)": 1.01, "rev-vdW-DF2": 0.93, "RPBE": -0.42, "ωB97M-V": 1.22}, "agreement": "The slab's 4 methods with dispersion agree on the sign, and span 0.29 eV, or 26% of r²SCAN+rVV10's value. RPBE, without dispersion, has the opposite sign to r²SCAN+rVV10.", "zero_point_term_to_add_eV": {"r²SCAN+rVV10": -0.12}}], "rate_constants": {"about": "log₁₀ of rates in s⁻¹ over one saddle at one site, by harmonic transition-state theory. Each takes its method's energies, and r²SCAN+rVV10's quantum vibrations of the atoms that the zero-point terms cover, with those under 50 cm⁻¹ raised to that. The spread is that of the methods with dispersion. It isn't the whole error, since tunnelling, other paths, anharmonic motion and the other atoms' entropy are left out. None is given where a barrier is too low for the theory, or from a molecule that the method binds by under 3kT. They haven't been checked against measurements, and aren't rates of growth or etching.", "tables": [{"of": "Backwards from the path's end over the saddle. The molecule can desorb instead, so this doesn't rank gases by how readily they react.", "rates": [{"celsius": 100, "log10_per_second": {"r²SCAN+rVV10": 2.0, "HSE06-D3(BJ)": 1.8, "rev-vdW-DF2": 2.4, "RPBE": null, "ωB97M-V": 0.5}, "spread_in_decades": 1.9}, {"celsius": 200, "log10_per_second": {"r²SCAN+rVV10": 4.2, "HSE06-D3(BJ)": 4.1, "rev-vdW-DF2": 4.5, "RPBE": null, "ωB97M-V": 3.1}, "spread_in_decades": 1.4}, {"celsius": 300, "log10_per_second": {"r²SCAN+rVV10": 5.7, "HSE06-D3(BJ)": 5.6, "rev-vdW-DF2": 5.9, "RPBE": null, "ωB97M-V": 4.7}, "spread_in_decades": 1.2}, {"celsius": 400, "log10_per_second": {"r²SCAN+rVV10": 6.7, "HSE06-D3(BJ)": 6.6, "rev-vdW-DF2": 6.9, "RPBE": null, "ωB97M-V": 5.9}, "spread_in_decades": 1.0}]}]}, "states": {"about": "All of these are r²SCAN+rVV10's, unless a key names another method. An atom's number is its place in the cell, and a bonded neighbour is any atom within about 1.3 times the sum of the covalent radii, which at a saddle can be a mere contact. Energies count from the surface before the step, with any arriving gas far away. An imaginary wavenumber is from DFT's curvature along a direction that the optimiser's model gave, so its size is a lower limit. Stiff vibrations are the harmonic ones above 1300 cm⁻¹, of the atoms around the reacting bonds alone. A slab's gap and edges are those of the whole thin slab at its k-points, surface states and underside included, so they aren't the material's own. Where a molecule has no bound empty level, its LUMO is a state of its box. The dipole is the whole cell's, and is positive where its positive end is on top.", "in_order": [{"state": "the surface before the step", "is": "a minimum", "energy_eV": 0.0, "lengths_Å": {"H101–N104": 1.84, "O84–H101": 1.01, "H95–O84": 2.65, "Ta102–N104": 2.14, "O94–H95": 0.96}, "bonded_neighbours_Å": {"O84": "H101 1.01, Ta83 2.08, Ta77 2.12", "O94": "H95 0.96, Ta77 2.04, Ta102 2.32", "H95": "O94 0.96", "H101": "O84 1.01", "Ta102": "N122 1.99, N113 2.00, N131 2.04, N104 2.14, O79 2.06, O94 2.32", "N104": "C103 1.46, C105 1.46, Ta102 2.14"}, "bader_charges_e": {"O84": -1.29, "O94": -1.25, "H95": 0.59, "H101": 0.61, "Ta102": 2.75, "N104": -1.22}, "gap_eV": {"r²SCAN+rVV10": 1.87, "HSE06-D3(BJ)": 2.75}, "band_edges_from_the_vacuum_eV": {"r²SCAN+rVV10": {"highest_filled": -4.49, "lowest_empty": -2.62}, "HSE06-D3(BJ)": {"highest_filled": -5.05, "lowest_empty": -2.3}}, "dipole_e_Å": 0.55}, {"state": "the path's start", "is": "a minimum", "energy_eV": -0.03, "lengths_Å": {"H101–N104": 1.75, "O84–H101": 1.02, "H95–O84": 3.56, "Ta102–N104": 2.13, "O94–H95": 0.96}, "bonded_neighbours_Å": {"O84": "H101 1.02, Ta77 2.09, Ta83 2.09", "O94": "H95 0.96, Ta77 2.05, Ta102 2.32", "H95": "O94 0.96", "H101": "O84 1.02", "Ta102": "N122 1.99, N113 2.00, N131 2.05, N104 2.13, O79 2.06, O94 2.32", "N104": "C103 1.46, C105 1.47, Ta102 2.13"}, "bader_charges_e": {"O84": -1.29, "O94": -1.25, "H95": 0.59, "H101": 0.61, "Ta102": 2.75, "N104": -1.22}, "gap_eV": {"r²SCAN+rVV10": 1.91, "HSE06-D3(BJ)": 2.79}, "dipole_e_Å": 0.56}, {"state": "the saddle", "is": "a saddle", "energy_eV": -0.03, "lengths_Å": {"H101–N104": 1.64, "O84–H101": 1.05, "H95–O84": 3.56, "Ta102–N104": 2.15, "O94–H95": 0.96}, "angles_deg": {"O84–H101–N104": 172, "Ta102–N104–H101": 95}, "imaginary_wavenumber_per_cm": 56, "bonded_neighbours_Å": {"O84": "H101 1.05, Ta77 2.07, Ta83 2.08", "O94": "H95 0.96, Ta77 2.06, Ta102 2.31", "H95": "O94 0.96", "H101": "O84 1.05", "Ta102": "N122 1.99, N113 2.00, N131 2.04, N104 2.15, O79 2.05, O94 2.31", "N104": "C103 1.46, C105 1.47, Ta102 2.15"}, "bader_charges_e": {"O84": -1.29, "O94": -1.25, "H95": 0.59, "H101": 0.6, "Ta102": 2.76, "N104": -1.22}, "gap_eV": {"r²SCAN+rVV10": 2.0, "HSE06-D3(BJ)": 2.88}, "dipole_e_Å": 0.59}, {"state": "the path's end", "is": "a minimum", "energy_eV": -0.93, "lengths_Å": {"H101–N104": 1.03, "O84–H101": 1.86, "H95–O84": 3.59, "Ta102–N104": 2.42, "O94–H95": 0.97}, "bonded_neighbours_Å": {"O84": "Ta77 1.92, Ta83 1.97", "O94": "H95 0.97, Ta77 2.12, Ta102 2.27", "H95": "O94 0.97", "H101": "N104 1.03", "Ta102": "N122 1.98, N131 1.99, N113 2.01, N104 2.42, O79 1.99, O94 2.27", "N104": "H101 1.03, C103 1.47, C105 1.48, Ta102 2.42"}, "bader_charges_e": {"O84": -1.23, "O94": -1.25, "H95": 0.59, "H101": 0.44, "Ta102": 2.76, "N104": -1.13}, "gap_eV": {"r²SCAN+rVV10": 2.71, "HSE06-D3(BJ)": 3.62}, "dipole_e_Å": 1.0}, {"state": "the surface after the step", "is": "a minimum", "lengths_Å": {"H95–O84": 3.55, "O94–H95": 0.96}, "stiff_vibrations_per_cm": [3798], "bonded_neighbours_Å": {"O84": "Ta77 1.91, Ta83 1.96", "O94": "H95 0.96, Ta77 2.10, Ta102 2.27", "H95": "O94 0.96", "Ta102": "O79 1.91, O94 2.27, N131 1.95, N113 1.96, N122 1.98"}, "bader_charges_e": {"O84": -1.22, "O94": -1.26, "H95": 0.59, "Ta102": 2.7}, "gap_eV": {"r²SCAN+rVV10": 2.97, "HSE06-D3(BJ)": 3.9}, "band_edges_from_the_vacuum_eV": {"r²SCAN+rVV10": {"highest_filled": -4.88, "lowest_empty": -1.92}, "HSE06-D3(BJ)": {"highest_filled": -5.48, "lowest_empty": -1.58}}, "dipole_e_Å": 1.06}, {"state": "the leaving gas", "is": "a molecule of C₂H₇N", "lengths_Å": {"H101–N104": 1.01}, "bonded_neighbours_Å": {"H101": "N104 1.01", "N104": "H101 1.01, C105 1.45, C103 1.45"}, "bader_charges_e": {"H101": 0.34, "N104": -1.03}, "homo_lumo_gap_eV": {"r²SCAN+rVV10": 5.15, "HSE06-D3(BJ)": 5.6}}]}, "structures": {"about": "Positions in Å of the reacting groups and the atoms that hold them, with the vacuum along +z. The slab is periodic in its plane, so two bonded atoms may be printed a cell apart. The minima and saddles are r²SCAN+rVV10's.", "the path's start": "Ta77 6.10 11.69 15.91; O79 7.97 10.66 16.13; Ta83 4.03 8.57 15.18; O84 5.37 9.76 16.25; O94 6.41 11.54 17.93; H95 6.51 12.39 18.37; H101 5.97 9.31 16.94; Ta102 8.36 10.30 18.12; C103 7.06 7.34 17.91; N104 6.92 8.74 18.29; C105 5.80 8.84 19.24; H106 6.11 6.94 17.52; H107 7.82 7.23 17.14; H108 7.32 6.72 18.79; H109 5.67 9.87 19.56; H110 5.99 8.21 20.12; H111 4.87 8.50 18.78; N113 8.16 10.73 20.07; N122 9.84 8.97 17.97; N131 9.67 11.86 17.99", "the saddle": "Ta77 6.09 11.68 15.90; O79 7.97 10.66 16.13; Ta83 4.04 8.57 15.19; O84 5.38 9.76 16.26; O94 6.42 11.55 17.93; H95 6.52 12.40 18.35; H101 5.99 9.31 16.98; Ta102 8.36 10.31 18.12; C103 7.01 7.36 17.90; N104 6.87 8.76 18.25; C105 5.78 8.87 19.23; H106 6.07 6.94 17.53; H107 7.77 7.23 17.12; H108 7.29 6.76 18.78; H109 5.64 9.90 19.54; H110 5.99 8.26 20.12; H111 4.84 8.50 18.80; N113 8.16 10.72 20.06; N122 9.83 8.97 17.97; N131 9.67 11.87 17.99", "the path's end": "Ta77 6.09 11.60 15.92; O79 8.08 10.67 16.13; Ta83 4.09 8.64 15.22; O84 5.36 9.83 16.13; O94 6.55 11.47 17.98; H95 6.69 12.37 18.29; H101 6.59 8.84 17.11; Ta102 8.60 10.49 18.05; C103 7.54 7.25 17.88; N104 7.05 8.63 18.00; C105 5.96 8.65 19.00; H106 6.72 6.58 17.60; H107 8.31 7.20 17.12; H108 7.93 6.92 18.84; H109 5.49 9.62 19.00; H110 6.38 8.44 19.99; H111 5.21 7.90 18.75; N113 8.33 10.56 20.03; N122 10.14 9.26 17.87; N131 9.62 12.20 17.98"}, "run_times": ["search for the lowest product with the learned potential PET-MAD and D3(BJ), 2 runs (138 to 148 atoms): 1,050 to 1,293 s each on 16 vCPUs (AMD EPYC).", "first guesses at the step's saddles with the learned potential PET-MAD and D3(BJ), 2 runs (138 to 148 atoms): 1,038 to 1,173 s each on 16 vCPUs (AMD EPYC).", "relaxations with a learned potential, and not DFT, 2 runs (128 to 138 atoms): 28 to 36 s each on one shared H100.", "checks of the proposed structures with the learned potential PET-MAD and D3(BJ), 3 runs (138 to 148 atoms): 103 to 330 s each on 8 vCPUs (AMD EPYC, Intel Xeon).", "r²SCAN+rVV10 relaxation in our DFT code, with the learned potential PET-MAD choosing the steps, 11 runs (102 to 138 atoms): 60 to 254 s each on 16 vCPUs (AMD EPYC, Intel Xeon).", "r²SCAN+rVV10 single point in our DFT code, with a search for lower electronic states, 15 runs (102 to 138 atoms): 96 to 521 s each on 16 vCPUs (AMD EPYC, AMD EPYC 9755, Intel Xeon, Intel Xeon 6975P-C).", "r²SCAN+rVV10 relaxation of a molecule in our DFT code, with the learned potential PET-MAD choosing the steps (46 atoms): 52 s on 16 vCPUs (AMD EPYC).", "r²SCAN+rVV10 single point of a molecule in our DFT code, with a search for lower electronic states (46 atoms): 48 s on 16 vCPUs (AMD EPYC).", "search for the step's paths with the learned potential PET-MAD and D3(BJ) (138 atoms): 6,204 s on 16 vCPUs (AMD EPYC).", "searches for saddles and their ends with a learned potential, and not DFT, 3 runs (138 atoms): 33 to 415 s each on one shared H100.", "turning groups about their bonds, with no energies: 3 s on 4 vCPUs (AMD EPYC).", "r²SCAN+rVV10 search for saddles and their ends in our DFT code, with the learned potential PET-MAD choosing the steps (138 atoms): 881 s on 16 vCPUs (AMD EPYC).", "r²SCAN+rVV10 relaxation of a molecule in our DFT code, with the learned potential PET-MAD choosing the steps, 2 runs (10 atoms): 26 to 30 s each on 8 vCPUs (AMD EPYC, Intel Xeon).", "r²SCAN+rVV10 single point of a molecule in our DFT code, with a search for lower electronic states, 2 runs (10 atoms): 25 to 36 s each on 8 vCPUs (AMD EPYC, AMD EPYC 9755).", "rev-vdW-DF2 single point in our DFT code, with a search for lower electronic states, 2 runs (128 to 138 atoms): 69 to 134 s each on 16 vCPUs (AMD EPYC).", "RPBE single point in our DFT code, with a search for lower electronic states, 2 runs (128 to 138 atoms): 42 to 70 s each on 16 vCPUs (AMD EPYC, AMD EPYC 9755).", "HSE06-D3(BJ) single point in our DFT code, with a search for lower electronic states, 2 runs (128 to 138 atoms): 21 s each on one H100.", "ωB97M-V single point in our DFT code, with a search for lower electronic states, 2 runs (128 to 138 atoms): 44 to 45 s each on one H100.", "rev-vdW-DF2 single point of a molecule in our DFT code, with a search for lower electronic states (10 atoms): 20 s on 8 vCPUs (AMD EPYC).", "RPBE single point of a molecule in our DFT code, with a search for lower electronic states (10 atoms): 13 s on 8 vCPUs (AMD EPYC).", "HSE06-D3(BJ) single point of a molecule in our DFT code, with a search for lower electronic states (10 atoms): 24 s on 8 vCPUs (AMD EPYC).", "ωB97M-V single point of a molecule in our DFT code, with a search for lower electronic states (10 atoms): 57 s on 8 vCPUs (AMD EPYC).", "rev-vdW-DF2 single points on 4 structures in our DFT code, with a search for lower electronic states (138 atoms): 598 s on 16 vCPUs (Intel Xeon).", "RPBE single points on 4 structures in our DFT code, with a search for lower electronic states (138 atoms): 387 s on 16 vCPUs (Intel Xeon).", "HSE06-D3(BJ) single points on 4 structures in our DFT code, with a search for lower electronic states (138 atoms): 81 s on one H100.", "ωB97M-V single points on 4 structures in our DFT code, with a search for lower electronic states (138 atoms): 176 s on one H100.", "r²SCAN+rVV10 force constants by finite differences in our DFT code, 5 runs (128 to 138 atoms): 1,492 to 4,178 s each on 16 vCPUs (AMD EPYC, Intel Xeon).", "r²SCAN+rVV10 force constants by finite differences in our DFT code (10 atoms): 162 s on 8 vCPUs (AMD EPYC)."]}